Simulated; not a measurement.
{"formula": "NaCaLaF6", "space_group": "P3", "property": "spin–orbit splittings at the band edges", "method": {"name": "r²SCAN with spin–orbit coupling", "program": "dft", "known_error": "In our tests on 11 semiconductors with no atom heavier than tellurium, r²SCAN's split-off energies were typically 5% under the measured ones (in Carrier and Wei, arXiv:cond-mat/0403409), while its gaps are usually too narrow, and its spin splittings have had only one test against measurement (Sakano et al., arXiv:1205.3005)."}, "notes": ["The bands, and so the gap, were made self-consistent with spin–orbit coupling, with no atom moved.", "The remaining notes are on the crystal's structure and ground state.", "The gap of a halide in r²SCAN is typically 25 to 35% too narrow, by our tests."], "values": {"r²SCAN_gap_without_the_coupling_eV": 7.45, "r²SCAN_gap_with_the_coupling_eV": 7.4, "valence_top_at": "Γ", "conduction_bottom_at": "H", "valence_spin_splitting_meV": 0, "valence_spin_splitting_coefficient_α_eV_Å": "under 0.05", "conduction_spin_splitting_meV": 3}, "structure": {"cell": {"a": 6.055, "c": 3.758}, "sites": [["Na", "1a", 0, 0, 0], ["Ca", "1b", "1/3", "2/3", 0.2364], ["La", "1c", "2/3", "1/3", 0.7195], ["F", "3d", 0.0871, 0.7022, 0.7325], ["F", "3d", 0.3886, 0.0794, 0.2222]], "relaxed_in": "r²SCAN", "starting_structure": "a calculated one from the Materials Project"}, "ground_state": {"method": "r²SCAN", "program": "dft", "energy_above_hull_meV_per_atom": 1, "magnetic_order": "none"}, "notes_on_the_results": {"notes": ["Without the coupling, neither edge is a threefold level that lies clear of the other bands, so no split-off energy is given.", "Spins at the valence edge: the band's two branches lie within 1 meV of each other. Near Γ they have no splitting that is linear in k, or one with a coefficient under 0.05 eV Å. The fit gives about 0.008, which is too small to be resolved here.", "Spins at the conduction edge: the band's two branches lie 2.7 meV apart. The edge is a valley away from the k-points at which time reversal makes them meet, so it has no linear coefficient."]}, "run_times": {"this_property": ["r²SCAN+SOC single point with band energies (9 atoms, 72 k-points, with a search for the band edges over many further k-points): 12 s on 16 vCPUs (AMD EPYC)."]}}